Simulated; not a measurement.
{"what": "the Hf 4f, Ti 2p, N 1s and O 1s XPS lines at a defect", "defect": "a vacancy of O", "place": "2.2 Å from the electrode's outer plane at interface 2", "stack": "amorphous HfO₂ between TiN(001) electrodes", "series": ["XPS lines: A vacancy of O, in a stack of amorphous HfO₂ between TiN(001) electrodes, by its depth", "XPS lines: A vacancy of O at the interface, for amorphous HfO₂ between electrodes, by the electrode"], "model": "The clean cell has 289 atoms and an area of 116 Å², with sides of 10.8 and 10.8 Å. It repeats the electrode and the oxide with no vacuum, so it's a shorted capacitor with two interfaces, whose outer planes of metal are 18.8 Å apart. The electrode is 5 atomic planes of rock-salt TiN(001). It has r²SCAN's lattice. The oxide has its exact formula, with no further oxygen for the electrode. So thin a glass lies partly in layers along the electrodes. The learned potential PET-MAD melted the oxide and cooled it over 19 ps to its bulk's density, with springs that kept the electrode whole and the layers from mixing. r²SCAN took the lowest of 3 such stacks, tried 14 local disturbances on it (none of the last round lowered it by over 0.06 eV), and relaxed its atoms and period. It is one model, and a real interface has many structures. A barrier comes from a straight line through the oxide's inner potentials, extended towards the metal, though in a glass they can bend. ", "method": "XPS binding energies by ΔSCF in VASP 6.6.1, with plane waves to 420 eV and PAW potentials, in the meta-GGA r²SCAN, the meta-GGA LAK and the GGA PBEsol, each self-consistent. A binding energy is the total energy with one core electron taken from one atom, less the ground state's, with the atoms held. The valence electrons relax about the hole. The hole is spherical and has no spin, and the other core electrons are frozen, so there are no multiplets, spin–orbit splittings, satellites or widths. The structures were relaxed beforehand in our DFT code's r²SCAN. The runs have the one k-point (¼, ¼, 0), 0.2 eV of Gaussian smearing and no spin. The electron goes to the Fermi level, so the cell stays neutral. The hole's periodic images are removed by this study's own model of a Gaussian charge between grounded plates, with the oxide's calculated optical permittivity. The metal's electrons screen the hole, partly on its own atom, whose gain is counted in the bands within about 1 eV of the Fermi level. Holes are made only in the metal and within about 5.5 Å of it, since in so small a cell a further one and its images can pull the oxide's conduction band down to the Fermi level. The defect has the lowest form that a search found near its site, from starts that were built by rule or proposed by learned potentials. It's named as it was built, and its bonds show what it became. Only a few of the added and near atoms have a hole. Most near ones were picked for a bond to an added atom or for the largest change of their potential in our DFT code, so they aren't typical. The Fermi level sets its charge. Its own images are removed by that model too, with the static permittivity and a charge that is fitted to the far atoms' levels. The PAW files are Hf_sv_GW, N, O and Ti_sv. Where mixing didn't settle, a run went on by direct minimisation, and any error from FEXCP is that first try's.", "known_errors": "Against measurements, this study's HSE06 values (r²SCAN's at metals) were off on average by 0.32 eV (28.4%) in 55 shifts of atoms at interfaces or defects (with the right sign in 50 of the 51 of 0.3 eV or more), 0.33 eV (12.1%) in 16 shifts between layers (with the right sign in 16 of the 16 of 0.3 eV or more) and 0.42 eV (42% of a typical shift of 1 eV) in 38 lines counted from another element's or from a metal's Fermi level. Our marks are 25% with nine right signs in ten for each of the first two groups, and 0.5 eV for the third. By those, the first misses. Without GeO₂'s values, whose miss led us to change Ge's PAW file, the first group was 0.29 eV (26.6%) off, and the first misses. 49 more measured values have no calculated one. A measured peak's assignment to a bonding is itself often inferred, and some were measured on another shell, as Ga's and Ge's 3d. Of the shifts in the first two groups, O's 12 were 0.50 eV (32.1%) off. As a test of the frozen core, HSE06's shifts between gas molecules were set against all-electron ΔSCF in PySCF: Hf 4f was, on average over 3 shifts, 0.29 eV (21%) too large; Ti 2p was, in one shift, 0.29 eV (7%) too large; N 1s was, on average over 5 shifts, 0.07 eV (2%) off; O 1s was, on average over 15 shifts, 0.02 eV (1%) off. The oxide's binding energies include this model's interface dipole, and are probably too high: against 18 measurements, such stacks' barriers for electrons in our DFT code's HSE06 were 0.8 eV off on average (25%) with oxidised interfaces and 1.3 eV (42%) with stoichiometric ones, mostly too low. In r²SCAN, in two stacks on Ru, a 4 × 4 mesh of k-points lowered the metal's line by 0.12 to 0.13 eV, which can be most of a metal atom's shift, and six of the oxide's by up to 0.06 eV (6% of a shift of 1 eV). In four stacks, twice the area moved eight of the oxide's lines by −0.07 to +0.12 eV. It raised most those whose hole draws part of an electron into the oxide, as happens where the barrier is low. ", "notes": ["With the defect, N18 lies 2.8 Å from its own site in the clean stack; N18 has moved onto the site of O261; 4 bonds beyond the defect's own atoms have formed or broken, so the changes include a rearrangement of the stack.", "No value is given where the hole and its periodic images pull an empty level of the oxide down to the Fermi level, and so draw electrons from the metal, which sudden photoemission need not do. That is so in r²SCAN, LAK and PBEsol for Hf245 in the clean stack, Hf204 in the clean stack, Hf162 in the clean stack and Hf164 in the clean stack, and in LAK for O154 in the clean stack.", "A hole within 3.5 Å of the metal can take much of an electron from it. Its value is then that of this well-screened state, which lies up to about 1 eV under the poorly screened one, may hold only part of the line's intensity, and doesn't count in a mean line. That is so in r²SCAN, LAK and PBEsol for Hf164 with the defect."], "conventions": "A shift is positive where the binding energy is higher, and counts from a layer's mean line in the clean stack: Hf 4f and O 1s from that of the amorphous HfO₂ and Ti 2p and N 1s from that of the electrode. A mean line is that of the layer's regular inner atoms, with their mean initial state and the mean screening of up to three of them. In the oxide they are those 3 to 5.5 Å from the metal, which screens them more than it would a thick film, and so unevenly that this zero is uncertain by a few tenths of an eV. A shift's initial-state part is that of the core's Kohn–Sham level in the ground state, and its final-state part is the rest, which comes from how the hole is screened. Each binding energy is calculated as a difference from the same line in a gas, and put on an absolute scale by the measured Ti 2p₃/₂ at 465.4 eV in TiCl₄ (as given in Kahk, Faraday Discuss., 236, 364, 2022), N 1s at 405.56 eV in NH₃ (as given in Huang, J. Chem. Theory Comput., 20, 7990, 2024) and O 1s at 539.9 eV in H₂O (as given in Huang, J. Chem. Theory Comput., 20, 7990, 2024). A shift uses no measured value. Bader charges are our DFT code's, in r²SCAN, without the hole. Atoms keep their numbers in the clean stack. A depth counts from the plane that divides two layers, which an interface's own atoms can lie on either side of. Added atoms follow the last. A change is an atom's binding energy with the defect, less its own in the clean stack. Places in Å count from the defect's centre, with z across the layers.", "mean_lines_of_the_clean_stack": [{"line": "Ti 2p", "layer": "electrode", "inner_atoms": 13, "of_which_a_hole_counts_in_the_mean": 1, "shift_eV": "the zero", "Ti 2p₃/₂ binding energy from the Fermi level, eV": {"r²SCAN": 455.18, "LAK": 455.05, "PBEsol": 455.61}, "standard_deviation_of_their_initial_state_shifts_in_PBEsol_eV": 0.03}, {"line": "N 1s", "layer": "electrode", "inner_atoms": 13, "of_which_a_hole_counts_in_the_mean": 1, "shift_eV": "the zero", "N 1s binding energy from the Fermi level, eV": {"r²SCAN": 397.13, "LAK": 397.06, "PBEsol": 397.36}, "standard_deviation_of_their_initial_state_shifts_in_PBEsol_eV": 0.05}, {"line": "Hf 4f", "layer": "amorphous HfO₂", "inner_atoms": 13, "of_which_a_hole_counts_in_the_mean": 0, "shift_eV": "the zero", "standard_deviation_of_their_initial_state_shifts_in_PBEsol_eV": 0.35}, {"line": "O 1s", "layer": "amorphous HfO₂", "inner_atoms": 30, "of_which_a_hole_counts_in_the_mean": 3, "shift_eV": "the zero", "O 1s binding energy from the Fermi level, eV": {"r²SCAN": 531.38, "LAK": 531.43, "PBEsol": 531.34}, "standard_deviation_of_their_initial_state_shifts_in_PBEsol_eV": 0.25, "part of the line that is screening by the other layers, in the continuum model, eV": -0.3}], "the_same_atoms_in_the_clean_stack": [{"atom": "Hf164", "place": "3.7 Å into the amorphous HfO₂ from the electrode's outer plane at interface 2", "bonds_angstrom": {"O227": 1.897, "O154": 1.983, "O211": 2.051, "O261": 2.169, "O146": 2.178}, "bader_charge": 2.66}, {"atom": "Ti12", "place": "in the electrode's outer plane at interface 2", "bonds_angstrom": {"N30": 2.04, "N7": 2.041, "N8": 2.091, "N18": 2.156, "N2": 2.191, "O261": 2.257}, "bader_charge": 1.86, "Ti 2p shift, eV": {"r²SCAN": -0.01, "LAK": -0.01, "PBEsol": -0.02}, "parts_of_PBEsol's_shift_eV": {"initial_state": 0.04, "final_state": -0.06}, "Ti 2p₃/₂ binding energy from the Fermi level, eV": {"r²SCAN": 455.17, "LAK": 455.04, "PBEsol": 455.6}}, {"atom": "N18", "place": "in the electrode's outer plane at interface 2", "bonds_angstrom": {"Ti25": 2.097, "Ti21": 2.125, "Ti12": 2.156, "Ti22": 2.203, "Ti50": 2.254, "Hf136": 2.417}, "bader_charge": -1.81, "N 1s shift, eV": {"r²SCAN": -0.14, "LAK": -0.14, "PBEsol": -0.13}, "parts_of_PBEsol's_shift_eV": {"initial_state": -0.09, "final_state": -0.04}, "N 1s binding energy from the Fermi level, eV": {"r²SCAN": 396.99, "LAK": 396.92, "PBEsol": 397.23}}, {"atom": "O154", "place": "4.2 Å into the amorphous HfO₂ from the electrode's outer plane at interface 2", "bonds_angstrom": {"Hf233": 1.979, "Hf164": 1.983, "Hf136": 2.325}, "bond_angles_degrees": [111, 119, 124], "bader_charge": -1.34, "O 1s shift, eV": {"r²SCAN": 0.48, "PBEsol": 0.44}, "parts_of_PBEsol's_shift_eV": {"initial_state": 0.34, "final_state": 0.1}, "O 1s binding energy from the Fermi level, eV": {"r²SCAN": 531.86, "PBEsol": 531.78}, "its_gain_of_electrons_with_the_hole_in_r²SCAN": 0.01}], "with_the_defect": [{"place": "2.2 Å into the amorphous HfO₂ from the electrode's outer plane at interface 2", "new_bonds_angstrom": {"N18–Hf164": 2.03, "N18–Hf206": 2.06}, "broken_bonds_angstrom": {"N18–Ti21": 4.67, "N18–Ti22": 3.72, "N18–Ti25": 3.64, "N18–Ti50": 4.71}, "atoms_with_a_hole": [{"atom": "Hf164", "which": "1.9 Å from the defect's centre", "place": "3.4 Å into the amorphous HfO₂ from the electrode's outer plane at interface 2", "bonds_angstrom": {"O227": 1.911, "O154": 1.982, "N18": 2.026, "O211": 2.058, "O146": 2.592}, "bader_charge": 2.58, "Hf 4f binding energy from the Fermi level, less that of gaseous HfF₄ from the vacuum, eV": {"r²SCAN": -8.53, "LAK": -8.4, "PBEsol": -8.52}, "its_gain_of_electrons_with_the_hole_in_r²SCAN": 0.55}, {"atom": "Ti12", "which": "2.2 Å from the defect's centre", "place": "in the electrode's outer plane at interface 2", "bonds_angstrom": {"N8": 2.006, "N7": 2.055, "N30": 2.085, "N18": 2.137, "N2": 2.162}, "bader_charge": 1.72, "Ti 2p shift, eV": {"r²SCAN": -0.12, "LAK": -0.1, "PBEsol": -0.17}, "parts_of_PBEsol's_shift_eV": {"initial_state": -0.18, "final_state": 0.01}, "Ti 2p₃/₂ binding energy from the Fermi level, eV": {"r²SCAN": 455.06, "LAK": 454.96, "PBEsol": 455.44}, "change_eV": {"r²SCAN": -0.12, "LAK": -0.09, "PBEsol": -0.16}, "parts_of_PBEsol's_change_eV": {"initial_state": -0.22, "final_state": 0.06}}, {"atom": "N18", "which": "0.1 Å from the defect's centre", "place": "2.1 Å into the amorphous HfO₂ from the electrode's outer plane at interface 2", "bonds_angstrom": {"Hf164": 2.026, "Hf206": 2.061, "Ti12": 2.137, "Hf136": 2.151}, "bader_charge": -1.76, "N 1s shift, eV": {"r²SCAN": -0.32, "LAK": -0.31, "PBEsol": -0.39}, "parts_of_PBEsol's_shift_eV": {"initial_state": -0.89, "final_state": 0.5}, "N 1s binding energy from the Fermi level, eV": {"r²SCAN": 396.81, "LAK": 396.75, "PBEsol": 396.97}, "its_gain_of_electrons_with_the_hole_in_r²SCAN": 0.0, "change_eV": {"r²SCAN": -0.18, "LAK": -0.17, "PBEsol": -0.26}, "parts_of_PBEsol's_change_eV": {"initial_state": -0.8, "final_state": 0.54}}, {"atom": "O154", "which": "2.5 Å from the defect's centre", "place": "4.2 Å into the amorphous HfO₂ from the electrode's outer plane at interface 2", "bonds_angstrom": {"Hf233": 1.971, "Hf164": 1.982, "Hf136": 2.282}, "bond_angles_degrees": [103, 118, 133], "bader_charge": -1.34, "O 1s shift, eV": {"r²SCAN": 0.46, "LAK": 0.45, "PBEsol": 0.44}, "parts_of_PBEsol's_shift_eV": {"initial_state": 0.35, "final_state": 0.09}, "O 1s binding energy from the Fermi level, eV": {"r²SCAN": 531.83, "LAK": 531.88, "PBEsol": 531.78}, "its_gain_of_electrons_with_the_hole_in_r²SCAN": 0.0, "change_eV": {"r²SCAN": -0.02, "PBEsol": 0.0}, "parts_of_PBEsol's_change_eV": {"initial_state": 0.02, "final_state": -0.02}}], "near_atoms_angstrom": {"N18": [0.09, 0.01, 0.09], "Hf164": [-0.86, -1.18, -1.26], "Hf206": [-0.46, 2.0, 0.05], "Ti12": [-0.13, -0.1, 2.21], "Hf136": [2.16, 0.03, -0.5], "O154": [0.96, -1.13, -2.05], "O139": [1.68, 2.25, 0.15], "O269": [-2.47, 1.61, 0.2], "O227": [-1.93, 0.05, -2.26], "N2": [-0.42, 2.04, 2.16], "N7": [0.39, -2.09, 2.23], "N8": [-2.11, -0.43, 2.24], "O211": [-1.79, -2.58, -0.08], "O273": [2.57, -1.82, 0.09], "O152": [-0.25, 2.52, -1.92], "O267": [2.67, 1.27, -2.15], "Ti19": [-1.66, -2.45, 2.28]}, "PBEsol's initial-state changes of the near atoms' lines, with no hole, eV": {"N18 1s": -0.8, "Hf164 4f": -0.49, "Hf206 4f": -0.31, "Ti12 2p": -0.22, "Hf136 4f": -0.42, "O154 1s": 0.02, "O139 1s": 0.0, "O269 1s": -0.09, "O227 1s": -0.23, "N2 1s": 0.03, "N7 1s": -0.03, "N8 1s": 0.11, "O211 1s": -0.07, "O273 1s": -0.04, "O152 1s": -0.08, "O267 1s": 0.0, "Ti19 2p": -0.02}}], "agreement_of_the_functionals_on_the_changes": {"margin": 0.1, "all methods": {"on_each_atom's_sign": {"agree": 1, "disagree": 0, "too_close_to_tell": 2}, "on_each_pair's_order": {"agree": 1, "disagree": 0, "too_close_to_tell": 2}}, "PBEsol against r²SCAN": {"on_each_atom's_sign": {"agree": 2, "disagree": 0, "too_close_to_tell": 1}, "on_each_pair's_order": {"agree": 1, "disagree": 0, "too_close_to_tell": 2}, "mean_difference": -0.0333, "mean_absolute_difference_as_percent_of_the_mean_size": 43.8, "mean_absolute_difference_in_changes_between_atoms_as_percent_of_their_mean_size": 62.5}, "LAK against r²SCAN": {"on_each_atom's_sign": {"agree": 1, "disagree": 0, "too_close_to_tell": 1}, "on_each_pair's_order": {"agree": 0, "disagree": 0, "too_close_to_tell": 1}, "mean_difference": 0.02, "mean_absolute_difference_as_percent_of_the_mean_size": 13.3, "mean_absolute_difference_in_changes_between_atoms_as_percent_of_their_mean_size": null}}, "median minutes for one hole on 32 CPUs, with each functional starting from the last one's orbitals": {"PBEsol": 14.6, "r²SCAN": 11.3, "LAK": 13.0}, "run_times": ["single points of the ground state in VASP, in PBEsol, then r²SCAN, then LAK, 2 runs (288 to 289 atoms): 1,468 to 1,497 s each on 32 vCPUs (AMD EPYC, Intel Xeon).", "single points with a core hole in VASP, in PBEsol, then r²SCAN, then LAK, 16 runs (288 to 289 atoms): 1,462 to 6,212 s each on 32 vCPUs (AMD EPYC, Intel Xeon)."]}